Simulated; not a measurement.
{"formula": "RbVP2S7", "space_group": "C2", "property": "surface energy and band edges", "of": {"face": "(0 0 1)", "termination": "half a plane of Rb, with S at 1.35 Å beneath it as cut"}, "method": {"name": "r²SCAN+rVV10 on a slab, with HSE06 for the band edges that are marked so", "program": "dft", "known_error": "Magnets with a gap are untested, and on ten faces of other crystals ionisation energies were on average 0.8 eV too low in r²SCAN and 0.4 eV off in HSE06, and up to 1.7 and 1.1 too low."}, "notes": ["The slab was started in the crystal's magnetic order, and no other was tried at the face.", "The moments are sizes, for each element's outermost atoms, however deep those lie. Each is within a sphere whose radius is about 0.4 of its atom's shortest bond, so a change in that bond at the face changes the value by that alone.", "The cut leaves half of one plane on each side, and a face that ends in a whole plane can have very different values.", "The cut breaks 14.6 Rb–S (3.43 to 4.13 Å) bonds per nm², for the two new faces together.", "The slab's atoms weren't shaken in DFT, so any distortion that orders the orbitals at the face may have been missed. In our tests with a U on six faces whose ions have a choice of orbitals, shaking lowered two surface energies, by 12 and 23%.", "The slab is bare and stoichiometric. A learned potential (PET-OMat) chose its cut and starting positions, from which r²SCAN+rVV10 relaxed it, with its middle held. A reconstruction may have been missed.", "The remaining notes are on the crystal's structure and ground state.", "Without a U, the gap in r²SCAN+rVV10 of a compound with moments on an open d shell can be several times too narrow.", "r²SCAN+rVV10 can choose the wrong magnetic order, or give one to a crystal that really has none."], "structure": {"cell": {"a": 8.589, "b": 9.572, "c": 6.431, "beta": 97.83}, "sites": [["Rb", "2a", 0, 0, 0], ["V", "2b", 0, 0.3837, 0.5], ["P", "4c", 0.198, 0.7398, 0.5851], ["S", "2b", 0, 0.875, 0.5], ["S", "4c", 0.1322, 0.5672, 0.7286], ["S", "4c", 0.1602, 0.3589, 0.2116], ["S", "4c", 0.1915, 0.221, 0.6732]], "relaxed_in": "r²SCAN+rVV10", "starting_structure": "a calculated one from the Materials Project", "slab": {"atoms": 66, "thickness_A": 19.1, "surface_cell": {"a": 8.59, "b": 9.57, "gamma": 90.0}}}, "values": {"surface_energy_J_per_m2": 0.23, "ionisation_energy_eV": 4.19, "electron_affinity_eV": 3.35, "ionisation_energy_hse06_eV": 5.07, "electron_affinity_hse06_eV": 2.64, "gap_at_face_eV": 0.85, "tensile_surface_stress_averaged_over_directions_N_per_m": -0.1, "outer_atoms_move_out_from_slab_middle_A": {"Rb": -0.34}, "moment_within_spheres_of_topmost_atoms_μB": {"V": 1.69}, "their_moment_within_spheres_in_the_crystal_μB": {"V": 1.69}}, "ground_state": {"method": "r²SCAN+rVV10", "program": "dft", "energy_above_hull_meV_per_atom": 0, "magnetic_order": "antiferromagnetic"}, "run_times": {"this_property": ["The learned potential PET-OMat, first guess at the structure, which DFT may not use (22 atoms): 13 s on 4 vCPUs (Intel Xeon).", "The learned potential PET-OMat, screening and relaxations of candidate slabs, 4 runs (at most 96 atoms): from 1.7 min (1 face) to 7.9 min (14 faces) on 16 vCPUs (AMD EPYC), summing to 14 min.", "r²SCAN+rVV10 relaxation in a fixed cell, 10 runs (spin-polarised, cell with vacuum): from 2.3 min (44 atoms, 9 k-points, 7 steps) to 8.9 min (66 atoms, 9 k-points, 8 steps) on 16 vCPUs, summing to 48 min.", "r²SCAN+rVV10 relaxation in a fixed cell, 2 runs (110 atoms, 16 k-points, spin-polarised, cell with vacuum): 8.8 min (5 steps) and 15 min (9 steps) on 32 vCPUs (Intel Xeon).", "r²SCAN+rVV10 single point, 24 runs (spin-polarised): from 11 s (22 atoms, 63 k-points) to 26 min (110 atoms, 25 k-points, cell with vacuum) on 16 vCPUs, summing to 1.7 h.", "r²SCAN+rVV10 single point, 2 runs (110 atoms, 25 k-points, spin-polarised, cell with vacuum): 8.5 to 13 min each on 32 vCPUs (Intel Xeon).", "r²SCAN+rVV10 single point with band energies, 5 runs (spin-polarised): from 10 s (22 atoms, 16 k-points, bands at 1 k-point) to 7.0 min (66 atoms, 9 k-points, bands at 14 k-points, cell with vacuum) on 16 vCPUs (Intel Xeon), summing to 17 min.", "r²SCAN+rVV10 single point with band energies, 2 runs (110 atoms, 25 k-points, bands at 14 k-points, spin-polarised, cell with vacuum): 14 to 16 min each on 32 vCPUs (Intel Xeon).", "HSE06 single point with band energies (22 atoms, 16 k-points, bands at 1 k-point, spin-polarised): 51 s on 16 vCPUs (Intel Xeon).", "HSE06 single point, 5 runs (4 k-points, spin-polarised, cell with vacuum): from 3.9 min (44 atoms) to 20 min (66 atoms) on 16 vCPUs (Intel Xeon), summing to 52 min.", "Together these used 103 vCPU-hours.", "These runs were for 7 cuts of its faces together."]}}